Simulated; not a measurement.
{"formula": "K2Fe(SO4)2·2H2O", "space_group": "P-1", "property": "altermagnetism and spin splitting", "method": {"name": "r²SCAN+U (U = 2.5 eV on Fe)", "program": "dft", "known_error": "Its classing of a given order agreed with a second analysis for all 137 antiferromagnets in our tests, so it is as sure as the calculated order and structure."}, "notes": ["The remaining notes are on the crystal's structure and ground state.", "In our tests on oxides, the gap in r²SCAN with a U missed measured ones by 0.5 eV on average, and was about as often too wide as too narrow.", "r²SCAN+U can choose the wrong magnetic order, or give one to a crystal that really has none."], "values": {"is_altermagnet": false, "largest_spin_moment_within_a_sphere_μB": 3.5}, "structure": {"cell": {"a": 5.384, "b": 6.466, "c": 7.277, "alpha": 110.37, "beta": 95.7, "gamma": 105.89}, "sites": [["K", "2i", 0.2841, 0.6777, 0.2618], ["Fe", "1a", 0, 0, 0], ["H", "2i", 0.1334, 0.9649, 0.6725], ["H", "2i", 0.1646, 0.1611, 0.3969], ["S", "2i", 0.3618, 0.6923, 0.7772], ["O", "2i", 0.0355, 0.0152, 0.3011], ["O", "2i", 0.1576, 0.7265, 0.9011], ["O", "2i", 0.2696, 0.4487, 0.6324], ["O", "2i", 0.4015, 0.857, 0.6749], ["O", "2i", 0.3877, 0.261, 0.0847]], "relaxed_in": "r²SCAN+U (U = 2.5 eV on Fe)", "starting_structure": "a calculated one from the Materials Project"}, "ground_state": {"method": "r²SCAN+U", "program": "dft", "energy_above_hull_meV_per_atom": 0, "magnetic_order": "antiferromagnetic"}, "notes_on_the_results": {"notes": ["In the calculated order, spins are opposed in all of the Fe–Fe pairs at 5.38 Å and in all at 6.47 Å. The real crystal's pattern can be another.", "It isn't an altermagnet, since a translation takes one spin's atoms to the other's, which makes the two spins' bands the same at every k-point. None of the orders that were searched is one."]}}